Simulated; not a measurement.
{"formula": "Nb4MoMn5", "space_group": "P4/mmm", "property": "electric field gradients and quadrupole couplings", "method": {"name": "r²SCAN", "program": "dft", "known_error": "In our tests on 74 crystals, none a known magnet or with a U, 83 quadrupole couplings lay typically 10% from the measured ones, but small ones can be far off, and in four salts with nearly degenerate d orbitals Fe's Mössbauer splittings were mostly 1.6 to 3 times too large."}, "notes": ["The gradients are those of the magnetic state, whose order, uneven filling of the orbitals or slight distortion can give a site a gradient or an asymmetry that the structure's symmetry forbids. An NQR line leaves out the hyperfine field of that order, which would split it.", "The remaining notes are on the crystal's structure and ground state.", "r²SCAN can give a metal moments that are too large, or that the real one lacks, and can choose the wrong order."], "caution": "Some of these results are doubtful; see the notes after them.", "structure": {"cell": {"a": 3.048, "c": 15.62}, "sites": [["Nb", "2g", 0, 0, 0.2069], ["Nb", "2g", 0, 0, 0.4021], ["Mo", "1a", 0, 0, 0], ["Mn", "1d", 0.5, 0.5, 0.5], ["Mn", "2h", 0.5, 0.5, 0.097], ["Mn", "2h", 0.5, 0.5, 0.3042]], "relaxed_in": "r²SCAN", "starting_structure": "a calculated one from the Alexandria database"}, "values": {"sites": null}, "ground_state": {"method": "r²SCAN", "program": "dft", "energy_above_hull_meV_per_atom": 139, "magnetic_order": "ferrimagnetic"}, "notes_on_the_results": {"notes": ["The gradients are for atoms at rest. Vzz is the tensor's principal value of largest size, in 10²¹ V/m², and η its asymmetry. C_Q is the size of eQVzz/h, for ⁹³Nb, which has spin 9/2 and Q = −320 mb (Stone, IAEA, INDC(NDS)-0833, 2021). A site's number counts its element's sites in the structure's order. None is given as a value, since a gradient at Nb didn't settle.", "The gradient at Nb1 didn't settle, since its Vzz of about 0.00 changes by 0.06 on a coarser mesh of k-points.", "At Nb2, Vzz = −0.46 along c and η = 0, so ⁹³Nb has C_Q = 3.52 MHz and its highest NQR line at 0.587 MHz. A coarser mesh of k-points changes it by 14%.", "By Löwdin's projections, Nb2's d orbitals hold 4.36 electrons, and dxy + dx²−y² − (dxz + dyz)/2 − dz² is 0.00, with z along the axis of Vzz. These counts move charge from anions to cations, so they compare only between sites with like neighbours, and to about 0.03 electron. A positive imbalance makes Vzz more positive, but uneven p orbitals, which aren't counted, often outweigh it.", "Vzz at other sites: Mo +1.77, Mn1 −0.14, Mn2 −0.99, Mn3 +0.15.", "At another element's site that isn't called unsure, a coarser mesh of k-points may change the gradient by up to a quarter, or by 0.04 × 10²¹ V/m² where it is small."]}, "run_times": {"this_property": ["r²SCAN single point with electric field gradients, 2 runs (10 atoms, spin-polarised): 64 s (1,350 k-points) and 87 s (2,888 k-points) on 16 vCPUs (AMD EPYC).", "r²SCAN single point (10 atoms, 576 k-points, spin-polarised): 1.9 min on 4 vCPUs (AMD EPYC).", "Together these used 48 vCPU-minutes."]}}